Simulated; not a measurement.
{"formula": "Rb2CdGeI6", "space_group": "R-3", "property": "orbital make-up of the electronic states", "method": {"name": "r²SCAN+rVV10, with Löwdin's projections of the states", "program": "our DFT code", "known_error": "In our tests on 61 crystals, our DFT code and VASP agreed within 0.05 eV on a centre and 1 point on a share nine times in ten, but another choice of orbitals often changes a share by 10 to 60% of itself, and typically moves a centre by 0.1 eV, or by 0.3 for an early metal's d and 0.7 for a metal's p."}, "notes": ["Our DFT code projects the states on free atoms' orbitals, made orthogonal by Löwdin's method, and our own script averages over energy, so counts and shares are approximate.", "A shell's centre is the mean energy of the middle 80% of its filled states, over all its element's atoms, and its marks are the means around their 10% and 90% points. Its count includes its share of the bonds, so a formally empty shell has one too.", "In our tests against measurement (in arXiv:1505.05245 and arXiv:2007.11150), r²SCAN put the d states of Zn and Cd 1.6 to 3.2 eV too high.", "Energies are from the valence-band top, and states are counted down to −17 eV. A shell may have gaps between its marks, so its centre is a mean and needn't be a level. Weight in a distant band can pull a mark far out, and the centre too.", "The shares of the highest filled and the lowest empty state are means over any states that are degenerate with them. Those within 0.3 eV can differ, since a flatter band nearby can outweigh that state.", "These states are calculated without spin–orbit coupling, which would split I 5p and Rb 4p.", "The remaining notes are on the crystal's structure and ground state.", "The gap of a halide in r²SCAN+rVV10 is typically 25 to 35% too narrow, by our tests."], "caution": "Some of these results are doubtful; see the notes after them.", "structure": {"cell": {"a": 8.356, "c": 19.758}, "sites": [["Rb", "6c", 0, 0, 0.2502], ["Cd", "3a", 0, 0, 0], ["Ge", "3b", 0, 0, 0.5], ["I", "18f", 0.0005, 0.435, 0.2499]], "relaxed_in": "r²SCAN+rVV10", "starting_structure": "a calculated one from the Alexandria database"}, "values": {"filled_shells": {"Rb 4p": {"electrons_per_atom": 6.0, "centre_eV": -10.44, "lower_mark_eV": -10.5, "upper_mark_eV": -10.4}, "Cd 4d": {"electrons_per_atom": 10.0, "centre_eV": -8.36, "lower_mark_eV": -8.5, "upper_mark_eV": -8.3}, "Ge 4s": {"electrons_per_atom": 1.9, "centre_eV": -6.61, "lower_mark_eV": -10.3, "upper_mark_eV": -0.5}, "Ge 4p": {"electrons_per_atom": 1.9, "centre_eV": null, "lower_mark_eV": null, "upper_mark_eV": -1.7}, "I 5p": {"electrons_per_atom": 5.5, "centre_eV": -1.68, "lower_mark_eV": -3.5, "upper_mark_eV": -0.7}}, "shares_within_0.3_eV_of_the_valence_band_top_percent": {"I 5p": 78, "Ge 4s": 18, "Cd 4d": 1, "Ge 4p": 1, "the rest": 3}, "shares_within_0.3_eV_of_the_conduction_band_bottom_percent": {"Ge 4p": 36, "I 5p": 18, "the rest": 45}, "shares_of_the_highest_filled_state_percent": {"I 5p": 78, "Ge 4s": 18, "Cd 4d": 2, "the rest": 2}, "shares_of_the_lowest_empty_state_percent": {"Ge 4p": 38, "I 5p": 15, "the rest": 47}}, "ground_state": {"method": "r²SCAN+rVV10", "program": "our DFT code", "energy_above_hull_meV_per_atom": 48, "magnetic_order": "none"}, "notes_on_the_results": {"notes": ["Part of Ge 4p lies far down, among the s bands, which pull its lower mark down to −11.9 eV, and can pull its centre too, which comes out at −4.06 eV, so neither is given as a value.", "The highest energy at which Rb 4p holds most of the states is −10.35 eV, and the next band begins 1.70 eV above that.", "The rest of the states lies in shells that aren't named, such as most elements' outer s, or in no orbital, as between the atoms. At the conduction-band bottom it is so large that the named shells are a poor description. Most metals' empty p shells aren't projected on, so their neighbours' counts and shares take in part of that weight.", "The remaining notes are on the crystal's structure and ground state.", "The crystal's relaxation began in space group R3 with 10 atoms in the primitive cell, and ended within 0.03 Å of the higher symmetry of space group R-3."]}, "run_times": {"this_property": ["Our DFT code, r²SCAN+rVV10 single point with density of states (10 atoms, 4×4×4 k-mesh, 8×8×8 k-mesh for the density of states): 84 s on 16 vCPUs (Intel Xeon)."]}}